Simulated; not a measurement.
{"property": "adsorption energy", "adsorbate": "N2H4", "adsorbate_name": "hydrazine", "adsorbate_formula": "H4N2", "surface": "a free monolayer of WS₂", "series": ["Adsorption of N2H4 on layered materials, changing the material"], "definition": "The energy of the slab with one adsorbate, less those of the relaxed clean slab and the free adsorbate, so that a negative one means binding. It has no zero-point, thermal or spin–orbit term.", "method": "Plane-wave PAW DFT, with a dipole correction and Gaussian smearing of 0.01 eV, extrapolated to none. r²SCAN+rVV10 relaxed the slabs at a cutoff of 570 eV with a shifted 2×2 mesh. rev-vdW-DF2, RPBE-D3, HSE06-D3 and ωB97M-V are self-consistent single points on those structures, at 510 eV (570 for ωB97M-V). D3 is the dftd3 library's, with zero damping for RPBE and Becke–Johnson damping for HSE06. The free adsorbate is in a box, at Γ. The DFT code's cutoffs are the middle of a smooth edge, and its single points have its search for lower electronic states. The slab's runs have no spin, and that with the adsorbate was tested for a magnetic state.", "slab": "The sheet has the bulk crystal's lattice, and one atom is held so that it can't drift. Its cell has 32 S and 16 W, and one adsorbate on one side, which is 0.72 per nm².", "search": "The learned potential PET-MAD with D3 proposed poses from 80 starts and 48 further moves. DFT took a few steps in 10 trials, and went on to relax 4. The search was for the whole molecule, and didn't look for its reactions, whose products may lie much lower. Starts were put in contact, so a barrier may lie between the gas and a structure here.", "known_errors": "Against 9 measured energies of hydrocarbons, N₂ and CO on graphite or graphene, r²SCAN+rVV10 passed our check. It missed them by 0.01 eV on average (3% of their mean), and changes between like cases by 0.02 eV (7%). The other methods' errors in the energies were 6% in rev-vdW-DF2 and 6% in RPBE-D3. No other layered crystal was checked, so this case counts as unchecked. In 76 adsorptions of molecules on silicon and, less often, its oxide and nitride, mostly weak ones, the mean differences from our values corrected to CCSD(T) were 8% (0.05 eV) for r²SCAN+rVV10, 10% for rev-vdW-DF2, 12% for ωB97M-V, 15% for RPBE-D3 and 17% for HSE06-D3. In 70 random cases, two searches that were at least as thorough as this one differed by over 0.05 eV in five (by up to 1.2 eV, or about 50%), and in a sixth only one of them found a minimum with the molecule whole. So a lower structure is missed in a few per cent or more. In 25 cases, 1.3 to 2 times the area moved the energy by 0.02 eV on average (1%), and 0.19 at most. In 27 cases on nine crystalline faces, a slab half as thick again moved it by 0.01 eV on average (1%) and 0.08 at most, but on rutile TiO₂(110) the thickness moved it by up to 0.3 eV (12%).", "adsorption_energy_eV": {"r²SCAN+rVV10": -0.27, "rev-vdW-DF2": -0.25, "RPBE-D3": -0.27, "HSE06-D3": -0.32, "ωB97M-V": -0.28}, "agreement": "The 5 functionals agree on the sign. They span 0.07 eV, or 26% of r²SCAN+rVV10's value.", "in_r²SCAN+rVV10": {"geometry": {"about": "A bond here is a distance within 0.4 Å of the sum of two covalent radii, or 0.3 Å with H.", "binding": "No atom of it is within bonding distance of the surface, and it has no ordinary hydrogen bond.", "pair_that_comes_nearest_to_a_bond_ang": {"adsorbate N to surface S": 3.28}, "height_of_its_lowest_N_over_the_outermost_S_ang": 2.74, "its_most_changed_bonds_free_and_adsorbed_ang": {"N–N": [[1.434, 1.43]], "N–H": [[1.011, 1.014], [1.015, 1.016], [1.011, 1.012], [1.015, 1.015]]}, "largest_move_in_the_slab_but_for_H_ang": {"S": 0.01}, "shortest_distance_to_its_periodic_images_ang": 10.2}, "parts_of_the_energy_eV": {"straining_the_slab": 0.0, "straining_the_adsorbate": 0.0, "joining_the_two_in_those_shapes": -0.27}, "rVV10's_term_within_the_whole_eV": -0.15, "bader_charges_e": {"net_on_the_adsorbate's_atoms": 0.02}, "dipole_of_the_free_adsorbate_debye": 1.91, "shift_of_the_vacuum_level_on_adsorption_eV": -0.22, "vibrations": {"about": "Harmonic and unscaled. The slab is fixed. Modes against the surface are rough, and those under 100 cm⁻¹ aren't listed.", "free_per_cm": [3555, 3549, 3451, 3439, 1686, 1671, 1332, 1302, 1119, 990, 799, 427], "adsorbed_per_cm": [3544, 3524, 3439, 3430, 1678, 1661, 1322, 1302, 1120, 984, 799, 405, 119], "change_of_zero_point_energy_on_adsorption_eV": 0.02}, "structure": {"about": "In Å, from the slab's nearest atom, with z along the outward normal.", "cell_ang": [[12.682, 0.0, 0.0], [-6.341, 10.983, 0.0], [0.0, 0.0, 20.0]], "adsorbate": ["N 3.16 1.85 2.74", "N 2.06 1.04 3.16", "H 2.91 2.83 2.68", "H 3.90 1.75 3.42", "H 1.56 0.74 2.33", "H 1.41 1.56 3.73"], "nearest_atoms_of_the_slab": ["S 0.00 0.00 0.00", "S 3.17 0.00 0.00", "S 1.58 2.75 0.00", "S 4.76 2.75 0.00", "S 3.17 5.49 0.00", "W 1.59 0.92 -1.56", "S 1.59 -2.74 0.00", "W 3.17 3.66 -1.56", "S -1.59 2.75 0.00", "S 6.34 0.00 0.00"]}}, "orbital_levels_from_the_vacuum_eV": {"about": "A thin slab's edges differ from a thick crystal's, and may be those of either face. An empty level within 1.2 eV of the vacuum is left out.", "r²SCAN+rVV10": {"clean_slab_over_the_whole_zone": {"highest_filled": -5.95, "lowest_empty": -3.98}, "free_adsorbate": {"highest_filled": -6.03}, "clean_slab_on_the_mesh": {"highest_filled": -6.01, "lowest_empty": -3.9}, "with_the_adsorbate_on_the_mesh": {"highest_filled": -5.77, "lowest_empty": -3.68, "shares_of_those_on_the_adsorbate": [0.05, 0.0]}}, "HSE06": {"clean_slab_over_the_whole_zone": {"highest_filled": -6.12, "lowest_empty": -3.79}, "free_adsorbate": {"highest_filled": -6.9}, "clean_slab_on_the_mesh": {"highest_filled": -6.19, "lowest_empty": -3.69}, "with_the_adsorbate_on_the_mesh": {"highest_filled": -5.99, "lowest_empty": -3.5, "shares_of_those_on_the_adsorbate": [0.0, 0.0]}}}, "runs_below": "They are those on the slab with its adsorbate, and any that ran out of memory. The references' had like inputs, and are left out with their warnings. The first steps were stopped after six on purpose, which the DFT code can call a failure.", "run_times": ["search for poses with the learned potential PET-MAD-S 1.6.0 and D3 (54 atoms): 543 s on 16 vCPUs (AMD EPYC).", "r²SCAN+rVV10 first steps from several poses in the DFT code, 3 runs (54 atoms): 146 to 804 s each on 8 vCPUs (AMD EPYC, Intel Xeon).", "r²SCAN+rVV10 relaxation, 4 runs (54 atoms): 48 to 554 s each on 8 vCPUs (AMD EPYC, Intel Xeon).", "r²SCAN+rVV10 forces at displaced structures, for vibrations, in the DFT code (54 atoms): 1,049 s on 8 vCPUs (AMD EPYC).", "r²SCAN+rVV10 single point, 2 runs (54 atoms): 295 to 335 s each on 8 vCPUs (Intel Xeon).", "rev-vdW-DF2 and RPBE single points (54 atoms): 65 s on 8 vCPUs (AMD EPYC).", "HSE06 single point (54 atoms): 1,224 s on 8 vCPUs (Intel Xeon).", "run in the DFT code that needed more memory: 2,153 s on 8 vCPUs (AMD EPYC).", "ωB97M-V single point (54 atoms): 1,523 s on 16 vCPUs (Intel Xeon)."]}